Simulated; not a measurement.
{"formula": "Ti4MoBi", "space_group": "C2/m", "property": "orbital make-up of the electronic states", "method": {"name": "r²SCAN, with Löwdin's projections of the states", "program": "our DFT code", "known_error": "In our tests on 61 crystals, our DFT code and VASP agreed within 0.05 eV on a centre and 1 point on a share nine times in ten, but another choice of orbitals often changes a share by 10 to 60% of itself, and typically moves a centre by 0.1 eV, or by 0.3 for an early metal's d and 0.7 for a metal's p."}, "notes": ["Our DFT code projects the states on free atoms' orbitals, made orthogonal by Löwdin's method, and our own script averages over energy, so counts and shares are approximate.", "A shell's centre is the mean energy of the middle 80% of its filled states, over all its element's atoms, and its marks are the means around their 10% and 90% points. Its count includes its share of the bonds, so a formally empty shell has one too.", "Energies are from the Fermi level, and states are counted down to −17 eV. A shell may have gaps between its marks, so its centre is a mean and needn't be a level. Weight in a distant band can pull a mark far out, and the centre too.", "Densities of states are of both spins, and are converged to about 5%, except beside narrow peaks and in dips. Those at the Fermi level are averaged over about 0.1 eV, so beside a steep edge they take in its tail.", "The rest of the states lies in shells that aren't named, such as most elements' outer s, or in no orbital, as between the atoms. Most metals' empty p shells aren't projected on, so their neighbours' counts and shares take in part of that weight.", "These states are calculated without spin–orbit coupling, which would split Bi 6p."], "structure": {"cell": {"a": 10.214, "b": 3.462, "c": 6.36, "beta": 108.72}, "sites": [["Ti", "4i", 0.3337, 0, 0.6915], ["Ti", "4i", 0.3372, 0, 0.1481], ["Mo", "2a", 0, 0, 0], ["Bi", "2c", 0, 0, 0.5]], "relaxed_in": "r²SCAN", "starting_structure": "a calculated one from the Alexandria database"}, "values": {"filled_shells": {"Ti 3d": {"electrons_per_atom": 2.9, "centre_eV": -1.28, "lower_mark_eV": -3.3, "upper_mark_eV": -0.3}, "Mo 4d": {"electrons_per_atom": 5.5, "centre_eV": -1.81, "lower_mark_eV": -3.2, "upper_mark_eV": -0.7}, "Bi 6s": {"electrons_per_atom": 1.6, "centre_eV": -12.07, "lower_mark_eV": -12.8, "upper_mark_eV": -8.6}, "Bi 6p": {"electrons_per_atom": 3.7, "centre_eV": -3.93, "lower_mark_eV": -5.6, "upper_mark_eV": -1.2}}, "states_at_the_fermi_level_per_eV_per_atom": 0.54, "mean_states_per_eV_per_atom_in_ranges_from_the_fermi_level": {"−1.5 to 0 eV": 1.26, "−0.3 to 0 eV": 0.8, "0 to 0.3 eV": 0.46, "0 to 1.5 eV": 0.96}, "shares_at_the_fermi_level_percent": {"Ti 3d": 68, "Mo 4d": 16, "Bi 6p": 4, "Bi 6s": 1, "the rest": 12}, "states_at_the_fermi_level_per_eV_per_atom_of_its_element": {"Ti 3d": 0.55, "Mo 4d": 0.5, "Bi 6s": 0.019, "Bi 6p": 0.12}}, "ground_state": {"method": "r²SCAN", "program": "our DFT code", "energy_above_hull_meV_per_atom": 38, "magnetic_order": "none"}, "notes_on_the_results": {"notes": ["Within 1.5 eV of the Fermi level the density of states, per eV and atom and averaged over about 0.1 eV, is highest (1.91) at −0.65 eV. It stays above half of that from −1.68 to −0.33 eV, which reaches beyond those 1.5 eV. Within 1.5 eV of the Fermi level it is lowest (0.43) at +0.10 eV."]}, "run_times": {"this_property": ["Our DFT code, r²SCAN single point with density of states (6 atoms, 726 k-points, 4,400-point k-mesh for the density of states): 30 s on 16 vCPUs (AMD EPYC)."]}}